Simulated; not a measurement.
{"formula": "MnRhTiO6", "space_group": "P-31c", "property": "relaxed structure and formation energy", "method": {"name": "r²SCAN+U (U = 1.7 eV on Mn and 1.4 eV on Ti)", "program": "dft", "known_error": "On oxides and halides with a U in our tests, it missed measured formation enthalpies by 0.03 eV per atom and volumes by 1% on average. Its competing phases and elements may have used any of our builds. Put on one zero, their energies agreed within 0.13 meV per atom in nine of ten, but about one magnetic run in fifty ended in another state."}, "notes": ["A learned potential took the relaxation's first steps, and DFT finished it. No distortion of lower symmetry was looked for, except any that an order of spins or orbitals brings, so the crystal may be unstable against one.", "The hull is built from a list of measured and predicted phases of these elements, in the same method. Most of those were relaxed by a learned potential and then loosely by DFT, which in a few left the potential's cell as it was.", "The energies of the metals with a U, and of O₂, F₂ and Cl₂, each have a shift that is fitted to measured formation enthalpies.", "The states at the Fermi level are averaged over about 0.1 eV.", "The formation energy is relative to Mn's fitted energy, fcc Rh, Ti's fitted energy and O₂'s fitted energy.", "Our list of phases has no other structure of this formula, so none was compared.", "The calculation leaves out spin–orbit coupling, which is strong on Rh, and can change or remove the moments, and with them the order and any gap.", "r²SCAN+U can choose the wrong magnetic order, or give one to a crystal that really has none."], "caution": "Some of these results are doubtful; see the notes after them.", "structure": {"cell": {"a": 4.877, "c": 8.576}, "sites": [["Mn", "2b", 0, 0, 0], ["Rh", "2c", "1/3", "2/3", 0.25], ["Ti", "2d", "2/3", "1/3", 0.25], ["O", "12i", 0.0061, 0.3316, 0.6232]], "relaxed_in": "r²SCAN+U (U = 1.7 eV on Mn and 1.4 eV on Ti)", "before_relaxation": {"source": "a calculated one from the Alexandria database", "space_group": "P-31c", "cell": {"a": 4.952, "c": 8.782}, "sites": [["Mn", "2b", 0, 0, 0], ["Rh", "2c", "1/3", "2/3", 0.25], ["Ti", "2d", "2/3", "1/3", 0.25], ["O", "12i", 0.0068, 0.3362, 0.6249]]}}, "values": {"formation_energy_eV_per_atom": -1.936, "energy_above_hull_meV_per_atom": 128, "band_gap_eV": 0.0, "states_at_fermi_level_per_eV_per_atom": 0.16, "unenhanced_sommerfeld_coefficient_mJ_per_K2_per_mol_of_atoms": 0.37, "density_g_per_cm3": 5.67, "volume_Å3_per_atom": 9.81, "magnetic_order": "ferrimagnetic", "kind_of_order_is_decided_in_this_method": true, "net_moment_μB_per_formula_unit": 2.0, "dimensions_of_bonding": 3, "is_polar": false, "nearest_neighbours_Å": {"Mn–O": 1.92, "Ti–O": 1.95, "Rh–O": 1.98}, "neighbours": {"Mn": "6 O at 1.92 Å [MnO₆ octahedron]", "Rh": "6 O at 1.98 Å [RhO₆ octahedron]", "Ti": "6 O at 1.95 Å [TiO₆ octahedron]", "O": "1 Mn at 1.92 Å, 1 Ti at 1.95 Å and 1 Rh at 1.98 Å"}, "shortest_distances_of_other_pairs_Å": {"Rh–Ti": 2.82, "Mn–Rh": 3.54, "Mn–Ti": 3.54}, "lowest_mixture_of_other_formulas": [{"formula": "MnO2", "space_group": "P4_2/mnm", "share_of_atoms": 0.333, "formation_energy_eV_per_atom": -1.836, "structure_is_from": "the Materials Project"}, {"formula": "RhO2", "space_group": "P4_2/mnm", "share_of_atoms": 0.333, "formation_energy_eV_per_atom": -1.055, "structure_is_from": "the Materials Project"}, {"formula": "TiO2", "space_group": "I4_1/amd", "share_of_atoms": 0.333, "formation_energy_eV_per_atom": -3.301, "structure_is_from": "the Materials Project"}], "energy_above_that_mixture_meV_per_atom": 128}, "notes_on_the_results": {"notes": ["Through its 6 O, Mn shares corners with 6 Rh and 6 Ti. Through its 6 O, Rh shares edges with 3 Ti, and corners with 6 Mn. Through its 6 O, Ti shares edges with 3 Rh, and corners with 6 Mn.", "The TiO₂ in the mixture lies 8 meV per atom below its usual form, which is in space group P4_2/mnm (COD 9001681).", "Occupations of the d shells' natural orbitals, out of 1 for each spin, with U = 1.7 eV on Mn and 1.4 eV on Ti: Mn, majority 0.99, 0.98 × 2, 0.52 × 2 and minority 0.29 × 2, 0.13, 0.11 × 2; Ti, majority 0.29 × 2, 0.19 × 3 and minority 0.28 × 2, 0.16 × 3.", "The electrons with a U may settle in several states, and this is the lowest that a search found in this cell.", "It has no gap, as the valence and conduction bands overlap, by at least 0.25 eV.", "The crystal comes out as a metal with its U, which suits insulators: a U favours moments, and an order of charges or orbitals that would open a gap can be missed."]}, "run_times": {"relaxation_and_ground_state": ["The learned potential PET-OMat, first guess at the structure, which DFT may not use (18 atoms): 9 s on 4 vCPUs (AMD EPYC).", "r²SCAN+U single point, 16 runs (18 atoms): from 18 s (48 k-points, spin-polarised, light settings) to 63 s (75 k-points, spin-polarised) on 4 vCPUs (Intel Xeon), summing to 10 min.", "r²SCAN+U single point, 9 runs (spin-polarised): from 11 s (18 atoms, 144 k-points, light settings) to 1.7 min (72 atoms, 48 k-points, light settings) on 16 vCPUs, summing to 5.9 min.", "r²SCAN+U search for the lowest filling of the orbitals, 2 runs (18 atoms, 18 k-points, spin-polarised, light settings): 25 s to 2.5 min each on 4 vCPUs (Intel Xeon).", "r²SCAN+U relaxation, 2 runs (18 atoms, 320 k-points, spin-polarised, 6 steps): 14 to 20 s each on 16 vCPUs (AMD EPYC).", "r²SCAN+U single point (18 atoms, 144 k-points, spin-polarised, light settings): 1.8 min on 4 vCPUs (Intel Xeon).", "r²SCAN+U single point with band energies, 5 runs (18 atoms, 600 k-points, spin-polarised): from 16 s (bands at 9 k-points) to 58 s (bands at 474 k-points) on 16 vCPUs (Intel Xeon), summing to 3.3 min.", "Together these used 3.6 vCPU-hours."]}}